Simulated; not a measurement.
{"formula": "Sr3Sn2As4", "space_group": "C2/c", "property": "Mössbauer parameters", "of": {"nucleus": "119Sn"}, "method": {"name": "r²SCAN+rVV10", "program": "dft", "known_error": "In our tests its isomer shifts missed 27 measured ones by 0.12 mm/s on average, and its splittings were typically a quarter off, and too large for tin(II)."}, "notes": ["The parameters are for atoms at rest. Velocities are for the γ ray of 23.87 keV. The splitting has the sign of eQVzz, for the excited level's tabulated quadrupole moment Q of −132 mb (Stone, IAEA, INDC(NDS)-0833, 2021).", "The isomer shift is against CaSnO₃ or SnO₂, from the density at the nucleus by a straight line that is fitted to the measured shifts of 27 sites. How well it ranks similar crystals hasn't been tested.", "Spin–orbit coupling is left out, which can move the gradients at and beside Sn. In our tests it moved some heavy elements' by next to nothing, and Bi's in Bi₂Se₃ by over half."], "caution": "The crystal's structure or ground state is in some doubt; see the notes after the results.", "values": {"sites": {"Sn": {"isomer_shift_mm_per_s": 1.86, "quadrupole_splitting_mm_per_s": -0.87, "Vzz_1e21_V_per_m2": 9.87, "asymmetry": 0.64, "Vzz_axis": "at 80° to its shortest bond (to As)"}}}, "structure": {"cell": {"a": 15.639, "b": 8.473, "c": 8.254, "beta": 92.89}, "sites": [["Sr", "4e", 0, 0.0079, 0.25], ["Sr", "8f", 0.123, 0.4208, 0.8543], ["Sn", "8f", 0.184, 0.1362, 0.5168], ["As", "8f", 0.0386, 0.2745, 0.5055], ["As", "8f", 0.2284, 0.1014, 0.8341]], "relaxed_in": "r²SCAN+rVV10", "starting_structure": "a calculated one from the Alexandria database"}, "ground_state": {"method": "r²SCAN+rVV10", "program": "dft", "energy_above_hull_meV_per_atom": 112, "magnetic_order": "none"}, "notes_on_the_results": {"notes": ["By Löwdin's projections, Sn's valence shell holds 1.27 s and 2.39 p electrons, of which the p orbital along the axis of Vzz holds 0.75 electrons, and the two across it 0.82 each on average. These counts move charge from anions to cations, so they compare only between sites with like neighbours, and to about 0.03 electron. In our tests an imbalance of under 0.2 electron followed the gradient poorly. In a few test crystals an s electron was worth about +3.6 mm/s of shift, and a p electron −0.4.", "The remaining notes are on the crystal's structure and ground state.", "The crystal lies 112 meV per atom above another structure of this formula, one from the Materials Project in space group P2_1/c.", "In r²SCAN+rVV10, a gap as narrow as this crystal's is often half the real one, or less."]}, "run_times": {"this_property": ["r²SCAN+rVV10 single point with electric field gradients (18 atoms, 80 k-points): 25 s on 16 vCPUs (Intel Xeon).", "r²SCAN+rVV10 single point (18 atoms, 80 k-points): 40 s on 16 vCPUs (Intel Xeon).", "Together these used 17 vCPU-minutes."]}}